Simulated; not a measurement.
{"formula": "Sr5AuAs2O", "space_group": "Cmc2_1", "property": "plasma frequency and Fermi velocity", "method": {"name": "r²SCAN+rVV10", "program": "The DFT code and BoltzTraP2 26.3.1", "known_error": "In our tests on 28 metals, its plasma frequencies missed the measured ones by 13% in the median and were mostly too high, most of all in the magnets Fe and FeSn, at 1.7 and 2.6 times the measured."}, "notes": ["BoltzTraP2 interpolated the bands from 204 irreducible k-points. The sums over the Fermi surface are at 300 K, without spin–orbit coupling. The plasma frequency is Drude's, unscreened. All electrons are taken to have one mean free path λ, which isn't calculated. Correlations that make electrons heavier are left out.", "These are the figures of the magnetic order that is given, and can change much with that order."], "caution": "The crystal's structure or ground state is in some doubt; see the notes after the results.", "values": {"plasma_frequency_eV": 1.4, "rms_fermi_velocity_1e5_m_per_s": 2.58, "resistivity_times_mean_free_path_1e-16_ohm_m2": 70.9, "lowest_plasma_frequency_eV": 0.62, "highest_plasma_frequency_eV": 2.08, "resistivity_times_mean_free_path_along_best_axis_1e-16_ohm_m2": 35.8, "resistivity_times_mean_free_path_along_worst_axis_1e-16_ohm_m2": 240, "spin_polarisation_of_current_percent": 7}, "structure": {"cell": {"a": 4.761, "b": 17.651, "c": 11.724}, "sites": [["Sr", "4a", 0, 0.0009, 0], ["Sr", "4a", 0, 0.2585, 0.2442], ["Sr", "4a", 0, 0.3584, 0.5522], ["Sr", "4a", 0, 0.3593, 0.9325], ["Sr", "4a", 0, 0.4605, 0.2668], ["Au", "4a", 0, 0.1566, 0.625], ["As", "4a", 0, 0.0856, 0.2435], ["As", "4a", 0, 0.172, 0.879], ["O", "4a", 0, 0.4914, 0.4694]], "relaxed_in": "r²SCAN+rVV10", "starting_structure": "a calculated one from the Alexandria database"}, "ground_state": {"method": "r²SCAN+rVV10", "program": "dft", "energy_above_hull_meV_per_atom": 109, "magnetic_order": "ferromagnetic", "kind_of_order_is_decided_in_this_method": false}, "notes_on_the_results": {"notes": ["The plasma frequency is 2.08 eV along a, 1.06 along c and 0.62 along b, with a root mean square of 1.40.", "The resistivity times λ is 35.8 × 10⁻¹⁶ Ω m² along a, 97.6 along c and 240 along b, with a harmonic mean of 70.9.", "The mean plasma frequency is 1.02 eV for the majority spin and 0.95 eV for the minority spin, which add in squares. In these sums the two spins have 0.19 and 0.11 states per eV and atom, with root-mean-square velocities of 2.38 and 2.89 × 10⁵ m/s. With one relaxation time, the current's spin polarisation is 7%, in favour of the majority spin.", "The remaining notes are on the crystal's structure and ground state.", "The magnetic order is undecided, since no order with opposed spins was tried. DFT often gives a metal weak moments that the real one lacks, so this one's may not be real."]}, "run_times": {"this_property": ["r²SCAN+rVV10 single point with band energies, 5 runs (18 atoms, 270 k-points, spin-polarised): from 2.1 min (bands at 96 k-points) to 4.0 min (bands at 320 k-points) on 16 vCPUs (Intel Xeon), summing to 16 min.", "BoltzTraP2, band interpolation and Boltzmann transport, 3 runs (18 atoms, 8 bands): from 3 s (34 irreducible k-points) to 4 s (96 irreducible k-points) on 4 vCPUs (Intel Xeon), summing to 10 s.", "Together these used 4.2 vCPU-hours."]}}